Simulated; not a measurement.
{"formula": "CoIn2TeO8", "space_group": "Cmmm", "property": "lattice thermal conductivity", "of": {"temperature_K": 600}, "method": {"name": "the phonons' Boltzmann equation with three-phonon, four-phonon and isotope scattering but none by electrons or spins, and wave-like tunnelling between branches, on forces from r²SCAN+U", "program": "The DFT code, phono3py 4.13 and FourPhonon 1.3, with our own scripts for the force constants", "known_error": "In our test on six metals, against the lattice's part in published calculations that have the electrons' scattering, three came within 15% and three were about 2 to 4 times too high, and four carbides and nitrides that we checked for their high values were 4 to 9 times too high."}, "notes": ["The crystal is taken as perfectly ordered, and any mixing of its elements on one kind of site, as in a solid solution, would usually lower the conductivity, and greatly if their masses differ widely.", "The conductivity is a mean over directions, for the perfect lattice as it is at 0 K, whether or not that survives to this temperature.", "The force constants were fitted to the forces in 58 randomly displaced supercells, without the long-range forces of Born charges, which need a gap.", "The forces are those of the antiferromagnetic state that was calculated, at 0 K. Heat that the spins carry is left out, and so is their scattering of phonons. That scattering would lower the lattice's part, above all where the spins are disordered.", "The strongest bonds set the cubic forces' share, which says little of a loosely held atom.", "The carriers' medians are weighted by the heat that each mode carries, and that of the free path needn't be the product of the other two. These medians follow whichever modes still carry the heat, so more scattering can raise them.", "Branches are counted from the lowest at each wavevector.", "The phonons' mesh has 686 wavevectors, and a listed mode's share of the heat is that of all its equivalent wavevectors together. The modes nearest Γ also stand for the longer waves that the mesh misses, so their shares, and those of the lowest frequencies, depend on the mesh.", "Tunnelling between branches is in the conductivity, and is left out of the shares of the heat and of the medians.", "An element's sites are numbered in the order in which the structure lists them.", "The heat capacity and the diffusivity too are the vibrations' alone.", "The supercells' electrons are smeared by 0.2 eV, which weakens any anomaly that comes from the Fermi surface.", "Wavevectors q are in the reciprocal axes of the conventional cell.", "The values leave out spin–orbit coupling.", "The remaining notes are on the crystal's structure and ground state.", "r²SCAN+U can choose the wrong magnetic order, or give one to a crystal that really has none."], "caution": "Some of these results are doubtful; see the notes after them.", "structure": {"cell": {"a": 6.502, "b": 6.831, "c": 6.328}, "sites": [["Co", "2a", 0, 0, 0], ["In", "4l", 0, 0.5, 0.2456], ["Te", "2d", 0, 0, 0.5], ["O", "4g", 0.2763, 0, 0], ["O", "4h", 0.2918, 0, 0.5], ["O", "8n", 0, 0.1821, 0.2625]], "relaxed_in": "r²SCAN+U (U = 2.3 eV on Co)", "starting_structure": "a guess, made by putting other elements into a known structure and scaling its cell"}, "values": {"conductivity_W_per_m_K": 4.8, "conductivity_by_axis_W_per_m_K": {"a": 5.5, "b": 3.8, "c": 5.0}, "isotopically_pure_conductivity_W_per_m_K": 4.8, "conductivity_in_100_nm_grains_W_per_m_K": 4.1, "conductivity_by_axis_within_one_100_nm_grain_W_per_m_K": {"a": 4.7, "b": 3.4, "c": 4.3}, "frequency_below_which_heat_is_carried_in_100_nm_grains_cm-1": {"50%": 96, "90%": 299}, "percent_of_heat_by_the_lowest_three_branches_in_100_nm_grains": 59, "lattice_thermal_diffusivity_mm2_per_s": 1.4, "isochoric_heat_capacity_MJ_per_m3_K": 3.28, "heat_carriers": {"median_free_path_nm": 8.4, "median_speed_km_per_s": 3.5, "median_lifetime_ps": 2.2, "percent_of_heat_capacity_that_carries_half_the_heat": 2.0}, "frequency_below_which_heat_is_carried_cm-1": {"50%": 89, "90%": 269}, "percent_of_heat_by_frequency_cm-1": {"0 to 50": 21, "50 to 100": 38, "100 to 150": 17, "150 to 200": 9, "200 to 250": 4, "250 to 300": 3, "300 to 350": 3, "350 to 400": 2, "over 400": 4}, "percent_of_heat_by_branch": {"1": 25, "2": 26, "3": 13, "4": 3, "5": 4, "6": 5, "7 to 36": 23}, "modes_that_carry_the_most_heat": [{"branch": 2, "at": "q = (1/7, 0, 0)", "equivalent_wavevectors": 2, "frequency_cm-1": 31, "speed_km_per_s": 4.2, "lifetime_ps": 34, "percent_of_heat": 2.4}, {"branch": 2, "at": "q = (0, 0, 1/7)", "equivalent_wavevectors": 2, "frequency_cm-1": 32, "speed_km_per_s": 4.2, "lifetime_ps": 32, "percent_of_heat": 2.3}, {"branch": 1, "at": "q = (0, 1/7, 1/7)", "equivalent_wavevectors": 4, "frequency_cm-1": 36, "speed_km_per_s": 3.9, "lifetime_ps": 19, "percent_of_heat": 1.9}, {"branch": 3, "at": "q = (0, 0, 1/7)", "equivalent_wavevectors": 2, "frequency_cm-1": 54, "speed_km_per_s": 7.0, "lifetime_ps": 9.2, "percent_of_heat": 1.9}, {"branch": 1, "at": "q = (1/7, 1/7, 1/7)", "equivalent_wavevectors": 8, "frequency_cm-1": 43, "speed_km_per_s": 3.4, "lifetime_ps": 12, "percent_of_heat": 1.6}, {"branch": 1, "at": "q = (1/7, 1/7, 0)", "equivalent_wavevectors": 4, "frequency_cm-1": 33, "speed_km_per_s": 4.0, "lifetime_ps": 13, "percent_of_heat": 1.4}, {"branch": 2, "at": "q = (1/7, 0, 1/7)", "equivalent_wavevectors": 4, "frequency_cm-1": 43, "speed_km_per_s": 3.9, "lifetime_ps": 12, "percent_of_heat": 1.3}, {"branch": 2, "at": "q = (1/7, 1/7, 1/7)", "equivalent_wavevectors": 8, "frequency_cm-1": 49, "speed_km_per_s": 4.8, "lifetime_ps": 4.3, "percent_of_heat": 1.2}], "heat_capacity_weighted_anharmonic_linewidth_percent_of_frequency": 5.5, "cubic_forces_at_classical_thermal_displacements_percent_of_harmonic": 22, "four_phonon_percent_of_heat_carrying_phonons_scattering": 11, "tunnelling_percent_of_conductivity": 15}, "ground_state": {"method": "r²SCAN+U", "program": "dft", "energy_above_hull_meV_per_atom": 147, "magnetic_order": "antiferromagnetic", "kind_of_order_is_decided_in_this_method": false}, "notes_on_the_results": {"notes": ["In r²SCAN+U the crystal has no gap, or one of under 0.1 eV. Heat that electrons carry, which is most of a good metal's, is left out, and so is their scattering of phonons. In our test, InAs, InSb and black phosphorus, whose calculated gaps are under 0.1 eV, came within 13% of their measured conductivities. Cu, TiC and θ-TaN came within 15% of the lattice's part in published calculations that have that scattering, but W was 4 times as high. Al was about 2 to 3.5 times as high as published even without it. TiN, HfN, TaC and NbC, which were checked for their high values, were 4 to 9 times as high as published lattice parts.", "The conductivity would be 11% higher without four-phonon scattering, and 1% lower in the relaxation-time approximation.", "Our own correction for the longest sound waves, which phono3py's mesh samples poorly, gives 8% of the conductivity.", "The grains' walls are taken to scatter every phonon. The conductivity in grains includes 0.71 W/(m K) of tunnelling, which was calculated again with the walls' scattering added to the modes' widths. The values by axis within one grain include tunnelling.", "Tunnelling isn't calculated again for the mean values without four-phonon scattering and with one isotope of each element, but is held at 0.70 W/(m K).", "By the fitted force constants, the lowest optical mode at Γ is 85 cm⁻¹, with 100% of its kinetic energy on O (41% on O2 and 40% on O3); and the lowest mode of the waves that double the cell, at q = (0, 0, 1/2), is 36 cm⁻¹, moving the atoms mostly along b, with 43% of its kinetic energy on Te, 39% on In and 18% on O (12% on O3). Under 40 cm⁻¹ the fit can be off by tens of cm⁻¹, and can hide a weak instability. A mode can be low because its atoms are heavy, so these shares needn't show which atom is held most loosely. But a separate calculation by frozen waves gave 17 cm⁻¹ for the lowest mode of the waves that double the cell. So at least one of the two calculations is off there, and the conductivity may be too.", "At 600 K its phonons are strongly damped. Heat then also shifts their frequencies, which is left out, and can change the value by a third or more.", "The fitted force constants give no imaginary phonon.", "Its harmonic spectrum, by frozen waves, leaves it unsettled whether any mode is imaginary. The lowest came out at 33i cm⁻¹ at q = (0, 2/5, 0).", "The remaining notes are on the crystal's structure and ground state.", "The magnetic order is undecided, since the lowest states are too close to rank with confidence.", "The crystal comes out as a metal with its U, which suits insulators: a U favours moments, and an order of charges or orbitals that would open a gap can be missed."]}, "run_times": {"this_property": ["Drawing of randomly displaced supercells: 2 s on 4 vCPUs (AMD EPYC).", "r²SCAN+U single point, 62 runs (spin-polarised): from 66 s (72 atoms, 24 k-points) to 6.2 min (120 atoms, 36 k-points) on 16 vCPUs, summing to 2.7 h.", "phono3py and FourPhonon, phonon Boltzmann transport with three-phonon scattering and randomly sampled four-phonon processes, after a fit of force constants to given forces (12 atoms, 686 three-phonon q-points): 3.6 min on 16 vCPUs (AMD EPYC).", "Together these used 44 vCPU-hours."]}}